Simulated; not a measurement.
{"series": "The ions of Y(NH2)₃₋ₙ(NMe2)ₙ, in the gas", "what_changes": "the number of NH2 ligands that NMe2 replaces, n", "about": "These values are gathered from the members' own records, and the series may have further members that aren't given here. A pair of members is compared in the methods that have both. The methods disagree on it if two put it in opposite orders, each by more than any stated margin, and it's otherwise too close to tell if one is within that margin. Signs are counted likewise. A percentage is null where the mean size is within the margin. Agreement between methods doesn't show that they're right.", "quantities": [{"quantity": "the vertical ionisation energy, in eV", "methods_and_checks": ["Single points in PySCF, in a triple-zeta basis with diffuse functions (quadruple zeta for CCSD(T)), on ωB97X-D3(BJ) structures, with a shared spin–orbit shift and, unless the value is vertical, zero-point energy. A member may never have been made. The check that follows covers only the members that are marked as within it. On 24 measured vertical ionisation energies of transition metals' compounds (d⁰ and d¹⁰ halides and oxides, metallocenes and two carbonyls), ωB97M-V is off by a mean of 0.22 eV (2.3%), which passes the limit of 5% that was set beforehand, as do its trends."], "members": [{"member": "Y(NH2)3", "ωB97M-V": 8.73, "PBE0-D3(BJ)": 8.08, "r²SCAN-D4": 7.74, "B2GP-PLYP-D3(BJ)": 8.48, "CCSD(T)": 8.75}, {"member": "Y(NH2)(NMe2)2", "ωB97M-V": 7.54, "PBE0-D3(BJ)": 7.04, "r²SCAN-D4": 6.74, "B2GP-PLYP-D3(BJ)": 7.53, "CCSD(T)": 7.59}, {"member": "Y(NMe2)3", "ωB97M-V": 7.43, "PBE0-D3(BJ)": 6.82, "r²SCAN-D4": 6.48, "B2GP-PLYP-D3(BJ)": 7.41}], "agreement": {"margin": 0.05, "all methods": {"on_each_member's_sign": {"agree": 3, "disagree": 0}, "on_each_pair's_order": {"agree": 3, "disagree": 0}}, "PBE0-D3(BJ) against ωB97M-V": {"on_each_member's_sign": {"agree": 3, "disagree": 0}, "on_each_pair's_order": {"agree": 3, "disagree": 0}, "mean_difference": -0.587, "mean_absolute_difference_as_percent_of_the_mean_size": 7.4, "mean_absolute_difference_in_changes_between_members_as_percent_of_their_mean_size": 11.5}, "r²SCAN-D4 against ωB97M-V": {"on_each_member's_sign": {"agree": 3, "disagree": 0}, "on_each_pair's_order": {"agree": 3, "disagree": 0}, "mean_difference": -0.913, "mean_absolute_difference_as_percent_of_the_mean_size": 11.6, "mean_absolute_difference_in_changes_between_members_as_percent_of_their_mean_size": 14.6}, "B2GP-PLYP-D3(BJ) against ωB97M-V": {"on_each_member's_sign": {"agree": 3, "disagree": 0}, "on_each_pair's_order": {"agree": 3, "disagree": 0}, "mean_difference": -0.0933, "mean_absolute_difference_as_percent_of_the_mean_size": 1.2, "mean_absolute_difference_in_changes_between_members_as_percent_of_their_mean_size": 18.5}, "CCSD(T) against ωB97M-V": {"on_each_member's_sign": {"agree": 2, "disagree": 0}, "on_each_pair's_order": {"agree": 1, "disagree": 0}, "mean_difference": 0.035, "mean_absolute_difference_as_percent_of_the_mean_size": 0.4, "mean_absolute_difference_in_changes_between_members_as_percent_of_their_mean_size": 2.5}}}, {"quantity": "the adiabatic ionisation energy, in eV", "methods_and_checks": ["Single points in PySCF, in a triple-zeta basis with diffuse functions (quadruple zeta for CCSD(T)), on ωB97X-D3(BJ) structures, with a shared spin–orbit shift and, unless the value is vertical, zero-point energy. A member may never have been made. Each ion has the lowest form that any start reached. Other isomers weren't searched for, and may lie lower. The check that follows covers only the members that are marked as within it. On 23 measured adiabatic ionisation energies of transition metals' compounds (small oxides, carbonyls, Cp compounds and three monofluorides), ωB97M-V is off by a mean of 0.22 eV (2.9%), which passes the limit of 5% that was set beforehand, as do its trends."], "members": [{"member": "Y(NH2)3", "ωB97M-V": 8.08, "PBE0-D3(BJ)": 7.8, "r²SCAN-D4": 7.63, "B2GP-PLYP-D3(BJ)": 8.05, "CCSD(T)": 8.16}, {"member": "Y(NH2)(NMe2)2", "ωB97M-V": 6.98, "PBE0-D3(BJ)": 6.81, "r²SCAN-D4": 6.65, "B2GP-PLYP-D3(BJ)": 6.98, "CCSD(T)": 7.07}, {"member": "Y(NMe2)3", "ωB97M-V": 6.86, "PBE0-D3(BJ)": 6.66, "r²SCAN-D4": 6.51, "B2GP-PLYP-D3(BJ)": 6.83}], "agreement": {"margin": 0.05, "all methods": {"on_each_member's_sign": {"agree": 3, "disagree": 0}, "on_each_pair's_order": {"agree": 3, "disagree": 0}}, "PBE0-D3(BJ) against ωB97M-V": {"on_each_member's_sign": {"agree": 3, "disagree": 0}, "on_each_pair's_order": {"agree": 3, "disagree": 0}, "mean_difference": -0.217, "mean_absolute_difference_as_percent_of_the_mean_size": 3.0, "mean_absolute_difference_in_changes_between_members_as_percent_of_their_mean_size": 9.0}, "r²SCAN-D4 against ωB97M-V": {"on_each_member's_sign": {"agree": 3, "disagree": 0}, "on_each_pair's_order": {"agree": 3, "disagree": 0}, "mean_difference": -0.377, "mean_absolute_difference_as_percent_of_the_mean_size": 5.2, "mean_absolute_difference_in_changes_between_members_as_percent_of_their_mean_size": 9.8}, "B2GP-PLYP-D3(BJ) against ωB97M-V": {"on_each_member's_sign": {"agree": 3, "disagree": 0}, "on_each_pair's_order": {"agree": 3, "disagree": 0}, "mean_difference": -0.02, "mean_absolute_difference_as_percent_of_the_mean_size": 0.3, "mean_absolute_difference_in_changes_between_members_as_percent_of_their_mean_size": 2.5}, "CCSD(T) against ωB97M-V": {"on_each_member's_sign": {"agree": 2, "disagree": 0}, "on_each_pair's_order": {"agree": 1, "disagree": 0}, "mean_difference": 0.085, "mean_absolute_difference_as_percent_of_the_mean_size": 1.1, "mean_absolute_difference_in_changes_between_members_as_percent_of_their_mean_size": 0.9}}}, {"quantity": "the adiabatic electron affinity, in eV", "methods_and_checks": ["Single points in PySCF, in a triple-zeta basis with diffuse functions (quadruple zeta for CCSD(T)), on ωB97X-D3(BJ) structures, with a shared spin–orbit shift and, unless the value is vertical, zero-point energy. A member may never have been made. Each ion has the lowest form that any start reached. Other isomers weren't searched for, and may lie lower. The check that follows covers only the members that are marked as within it. On 36 measured adiabatic electron affinities of transition metals' compounds (mostly oxides and carbonyls, with only two halides), ωB97M-V is off by a mean of 0.20 eV (9.8%), which passes the limit of 12% that was set beforehand, as do its trends."], "members": [{"member": "Y(NH2)3", "ωB97M-V": 0.12, "PBE0-D3(BJ)": 0.27, "r²SCAN-D4": 0.3, "B2GP-PLYP-D3(BJ)": 0.24, "CCSD(T)": 0.32}, {"member": "Y(NH2)(NMe2)2", "ωB97M-V": 0.24, "PBE0-D3(BJ)": 0.39, "r²SCAN-D4": 0.45, "B2GP-PLYP-D3(BJ)": 0.34, "CCSD(T)": 0.42}, {"member": "Y(NMe2)3", "ωB97M-V": 0.34, "PBE0-D3(BJ)": 0.52, "r²SCAN-D4": 0.57, "B2GP-PLYP-D3(BJ)": 0.45}], "agreement": {"margin": 0.05, "all methods": {"on_each_member's_sign": {"agree": 3, "disagree": 0}, "on_each_pair's_order": {"agree": 3, "disagree": 0}}, "PBE0-D3(BJ) against ωB97M-V": {"on_each_member's_sign": {"agree": 3, "disagree": 0}, "on_each_pair's_order": {"agree": 3, "disagree": 0}, "mean_difference": 0.16, "mean_absolute_difference_as_percent_of_the_mean_size": 68.6, "mean_absolute_difference_in_changes_between_members_as_percent_of_their_mean_size": 13.6}, "r²SCAN-D4 against ωB97M-V": {"on_each_member's_sign": {"agree": 3, "disagree": 0}, "on_each_pair's_order": {"agree": 3, "disagree": 0}, "mean_difference": 0.207, "mean_absolute_difference_as_percent_of_the_mean_size": 88.6, "mean_absolute_difference_in_changes_between_members_as_percent_of_their_mean_size": 22.7}, "B2GP-PLYP-D3(BJ) against ωB97M-V": {"on_each_member's_sign": {"agree": 3, "disagree": 0}, "on_each_pair's_order": {"agree": 3, "disagree": 0}, "mean_difference": 0.11, "mean_absolute_difference_as_percent_of_the_mean_size": 47.1, "mean_absolute_difference_in_changes_between_members_as_percent_of_their_mean_size": 9.1}, "CCSD(T) against ωB97M-V": {"on_each_member's_sign": {"agree": 2, "disagree": 0}, "on_each_pair's_order": {"agree": 1, "disagree": 0}, "mean_difference": 0.19, "mean_absolute_difference_as_percent_of_the_mean_size": 105.6, "mean_absolute_difference_in_changes_between_members_as_percent_of_their_mean_size": 16.7}}}, {"quantity": "the peak of the total cross section for ionisation by electrons, in Å²", "methods_and_checks": ["The binary-encounter-Bethe (BEB) model, on PySCF's Hartree–Fock orbitals with its threshold moved to DFT's ionisation energy, or on G₀W₀'s levels from ωB97X-D3(BJ). Both have core potentials beyond Ne. On 1 measured peak cross section of a transition metal's compound, BEB on Hartree–Fock's levels is off by 0.30 Å² (2.0%), but that is too few to judge."], "members": [{"member": "Y(NH2)3", "BEB on Hartree–Fock's levels": 12.6, "BEB on G₀W₀'s levels": 14.2}, {"member": "Y(NH2)(NMe2)2", "BEB on Hartree–Fock's levels": 23.0, "BEB on G₀W₀'s levels": 26.2}, {"member": "Y(NMe2)3", "BEB on Hartree–Fock's levels": 28.2, "BEB on G₀W₀'s levels": 32.3}], "agreement": {"BEB on G₀W₀'s levels against BEB on Hartree–Fock's levels": {"on_each_member's_sign": {"agree": 3, "disagree": 0}, "on_each_pair's_order": {"agree": 3, "disagree": 0}, "mean_difference": 2.97, "mean_absolute_difference_as_percent_of_the_mean_size": 13.9, "mean_absolute_difference_in_changes_between_members_as_percent_of_their_mean_size": 16.0}}}, {"quantity": "the mean static electronic polarisability, in Å³", "methods_and_checks": ["ωB97M-V without its VV10 term, in PySCF, with all electrons in x2c-TZVPPall and diffuse functions. The polarisability is the electronic part alone, from the dipole in small static fields. The check that follows covers only the members that are marked as within it. On 16 measured polarisabilities (of hydrides, halides, three metallocenes and OsO4), ωB97M-V is off by a mean of 0.31 Å³ (3.6%), which passes the limit of 6% that was set beforehand, as do its trends."], "members": [{"member": "Y(NH2)3", "ωB97M-V": 10.6}, {"member": "Y(NH2)(NMe2)2", "ωB97M-V": 18.5}, {"member": "Y(NMe2)3", "ωB97M-V": 22.4}]}]}